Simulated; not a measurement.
{"material": "amorphous SiO₂/largely crystalline HfO₂ with an oxide layer of 75% La and 25% Sm", "family": "dipole layers between amorphous silica and largely crystalline hafnia", "design": {"dopant": "La", "codopant": "Sm", "share": 25}, "added_cations_1e14_per_cm2": {"La": 5.44, "Sm": 1.81}, "method": "Learned potentials made this structure. NEP89 quenched the two films, and PET-MAD relaxed them, and then, with every mass set to 25 u, melted the middle of the stack at 5000 K, held it at 3200 K for 4.5 ps, cooled it to 1400 K in 9 ps and then to 100 K, and relaxed it. r²SCAN in our DFT code at 500 eV (PAW, Γ point, dipole correction) then relaxed it for up to 12 steps, towards 0.12 eV/Å. Atoms tagged 0 stayed where the potentials put them, and those tagged 2 moved as one body. The undoped stacks' and crystalline oxides' values were calculated beforehand in our DFT code, with the same PAW files. A threshold shift is the vacuum step of a blank, which is the same stack with a layer of HfO₂, less this stack's. The learned potential is poor for open 4f shells, so it melted Y in place of Sm, and only the DFT relaxation tells the two apart. There Sm is trivalent, with its 4f electrons held in the core, so their levels are left out of the gap.", "check_against_measurements": "This method missed its check: for six elements, differences between mean shifts were 0.32 V off, where 0.25 was allowed and predicting no change gives 0.44. That supports a large change's direction, and not its size. The other quantities are unchecked. No measured shift was compared for Sm.", "limits": "There is no silicon channel, gate metal or fixed charge, and the layer was put at the interface by hand. The potentials have no explicit long-range electrostatics. PET-MAD's energies favour large dipoles more than r²SCAN's do, so it probably exaggerates differences between layers. The slab's free faces can set its gap. The melt's height is fixed by an assumed volume for each oxide, which the added thickness mostly repeats.", "note": "This is one small glass. Its step scatters from glass to glass by 0.6 to 1.2 V, depending on the layer, so only the mean of many is a prediction. A state's shares are as our DFT code divides it among the atoms, and another division would give other shares.", "caution": "Some of these results are doubtful; see the notes after them.", "zero_of_the_shifts": "The blank only adds HfO₂ to HfO₂, which should shift nothing, yet its vacuum step lies 0.26 ± 0.05 V from that of the stack with no layer, for an unknown cause. So the zero of these shifts is unsure by about that much, and those from the blank were mostly more negative than the measured ones.", "threshold_shift_of_all_cells_V": {"mean": -0.629, "standard_error": 0.072, "cells": 127, "mean_from_the_stack_with_no_layer": -0.373}, "r2SCAN": {"vacuum_step_hafnia_less_silica_eV": -2.184, "slab_gap_eV": 3.879, "highest_filled_state_shares": {"O": 0.95, "Si": 0.03, "Hf": 0.0, "Sm": 0.0, "La": 0.01}, "lowest_empty_state_shares": {"O": 0.4, "Si": 0.0, "Hf": 0.58, "Sm": 0.0, "La": 0.02}, "threshold_shift_V": 1.039, "largest_force_left_eV_per_angstrom": 0.084, "dopants": {"La": {"effective_coordination_number": 6.01, "oxygen_bond_angstrom": 2.464, "share_of_its_oxygens_on_Si": 0.42, "share_of_its_oxygens_on_Hf": 0.67}, "Sm": {"effective_coordination_number": 5.37, "oxygen_bond_angstrom": 2.313, "share_of_its_oxygens_on_Si": 0.67, "share_of_its_oxygens_on_Hf": 0.33}}, "Si_O_Si_bridges": 41, "oxygens_on_one_Si": 14, "O_O_bonds": 0}, "structure_from_the_learned_potentials": {"cell_angstrom": [10.5, 10.5, 29.0], "elements": "O O O O O O O O O Si O O Si Si O Si Si Si O O O O O O O Si O O O O O Si O O O O O O O O O O Si Si Si O Si O O O Si O O O Si Si O O Si Si Si O Si O Si Si O O Si O Si Si O Hf O O Hf Hf Hf O O Hf Hf O O O O Hf O O O O Hf Hf Hf Hf Hf O O O O Hf Hf O O O Hf O Hf O O O Hf Hf O O Hf O O Hf O Hf O O O Hf Hf O O O O O O Hf O O O O O O O O O O O Sm Sm O O La La La O O O O O La O La La O O O", "tags": "01101110110101000101001000100111001000011100110111111101000100000100111121112212122111121122111111222112222212221121222222121221111122122212111111111111111111111111", "positions_angstrom": [[2.528, 2.356, 7.566], [2.443, 8.18, 10.869], [9.136, 9.637, 13.278], [9.384, 2.866, 5.293], [3.188, 4.791, 14.306], [10.461, 3.876, 11.479], [8.76, 9.958, 10.567], [5.701, 1.542, 7.951], [5.341, 1.975, 10.714], [1.5, 7.492, 9.776], [9.777, 0.232, 5.562], [1.152, 5.985, 10.362], [1.121, 2.605, 8.34], [1.081, 1.102, 13.951], [4.651, 5.591, 5.023], [5.046, 5.304, 8.177], [5.757, 1.38, 6.338], [9.144, 8.89, 9.394], [10.267, 6.33, 7.378], [6.962, 3.45, 12.422], [6.161, 8.542, 7.68], [0.676, 4.146, 8.183], [5.013, 7.124, 12.502], [8.3, 8.687, 6.011], [2.06, 7.514, 8.164], [2.782, 2.344, 5.947], [4.59, 9.694, 12.389], [6.246, 7.569, 5.237], [6.214, 5.723, 7.145], [7.12, 8.682, 12.279], [0.027, 8.194, 9.786], [10.216, 5.406, 10.944], [2.756, 3.814, 5.259], [6.211, 10.37, 5.864], [7.496, 2.422, 9.89], [10.495, 1.789, 7.498], [9.468, 9.701, 8.017], [2.093, 6.323, 5.854], [4.251, 1.66, 5.725], [5.625, 8.759, 10.241], [1.269, 2.2, 9.901], [7.905, 7.804, 9.333], [6.706, 8.83, 6.183], [8.045, 3.649, 5.879], [5.534, 8.499, 11.829], [4.48, 2.694, 13.54], [3.29, 5.213, 5.842], [4.49, 9.1, 14.944], [0.696, 1.46, 12.401], [5.266, 6.533, 9.219], [3.007, 3.319, 13.58], [5.449, 3.956, 8.959], [7.249, 0.837, 12.244], [9.558, 6.281, 12.095], [1.117, 7.121, 6.892], [6.85, 2.234, 11.412], [1.428, 1.684, 5.298], [7.371, 4.934, 5.051], [9.78, 4.975, 8.144], [1.076, 2.724, 11.427], [6.162, 5.963, 5.54], [6.855, 2.518, 5.902], [9.676, 9.382, 6.446], [8.59, 4.231, 7.319], [10.389, 1.69, 5.866], [6.272, 7.835, 9.102], [3.717, 4.89, 7.372], [0.492, 8.458, 6.201], [8.161, 9.968, 12.062], [9.249, 5.259, 9.63], [5.949, 2.46, 9.252], [5.516, 8.071, 15.717], [3.588, 9.085, 23.977], [5.947, 1.848, 16.82], [10.489, 0.299, 20.248], [7.759, 5.538, 14.978], [1.839, 2.684, 23.547], [1.839, 7.933, 23.544], [5.37, 6.095, 19.751], [7.09, 6.644, 23.913], [4.327, 1.276, 15.9], [3.588, 5.269, 22.446], [5.339, 7.932, 23.545], [1.771, 1.157, 17.593], [6.831, 0.209, 20.306], [2.039, 10.314, 14.131], [3.615, 5.292, 20.307], [0.092, 0.019, 22.446], [7.007, 8.217, 15.125], [8.502, 0.545, 18.081], [0.086, 3.835, 23.97], [5.337, 9.399, 22.157], [1.844, 1.014, 19.568], [5.014, 1.732, 19.941], [5.82, 9.271, 19.139], [0.198, 7.066, 16.71], [2.9, 5.681, 16.139], [10.045, 8.885, 17.533], [0.09, 6.645, 23.913], [3.59, 1.395, 23.919], [1.839, 4.148, 22.155], [7.5, 4.926, 16.836], [1.94, 7.789, 19.939], [8.841, 9.403, 22.153], [1.841, 1.422, 21.965], [8.842, 6.674, 21.959], [8.839, 2.682, 23.54], [0.09, 9.086, 23.971], [9.246, 9.556, 19.185], [7.086, 3.833, 23.966], [5.335, 1.42, 21.959], [7.09, 1.393, 23.91], [9.004, 6.447, 19.81], [1.974, 4.365, 19.388], [5.339, 6.671, 21.962], [10.406, 7.957, 20.065], [5.337, 2.683, 23.54], [8.838, 4.152, 22.152], [8.844, 1.423, 21.957], [0.088, 5.268, 22.445], [1.841, 6.67, 21.962], [7.089, 0.017, 22.444], [7.242, 5.432, 20.345], [3.589, 3.836, 23.973], [4.459, 7.894, 19.688], [7.088, 5.268, 22.445], [3.589, 0.018, 22.45], [0.04, 5.21, 20.307], [2.705, 4.23, 17.537], [9.946, 7.795, 15.112], [8.744, 3.44, 17.385], [3.233, 2.674, 19.76], [1.842, 9.397, 22.153], [8.84, 7.935, 23.541], [7.645, 8.23, 19.427], [3.588, 6.644, 23.917], [0.089, 1.394, 23.917], [5.336, 4.15, 22.15], [6.34, 2.737, 18.828], [7.089, 9.084, 23.97], [3.665, 0.198, 20.399], [0.633, 2.836, 19.199], [6.051, 5.772, 17.983], [2.153, 7.564, 16.11], [1.75, 6.426, 18.57], [8.507, 7.258, 13.656], [5.211, 0.614, 13.968], [6.916, 0.856, 15.43], [6.078, 3.688, 16.04], [8.658, 2.393, 19.533], [2.824, 8.278, 13.064], [0.523, 2.943, 16.615], [0.871, 5.265, 16.0], [1.923, 2.473, 14.473], [10.391, 1.165, 15.048], [5.076, 0.508, 18.294], [2.054, 9.423, 18.948], [3.002, 9.956, 16.659], [5.542, 8.662, 17.256], [8.815, 10.003, 15.683], [5.794, 4.794, 13.82], [4.78, 6.588, 15.63], [9.097, 6.169, 17.812], [2.436, 3.373, 12.063]]}, "structure_after_r2SCAN": {"cell_angstrom": [10.5, 10.5, 29.0], "elements": "O O O O O O O O O Si O O Si Si O Si Si Si O O O O O O O Si O O O O O Si O O O O O O O O O O Si Si Si O Si O O O Si O O O Si Si O O Si Si Si O Si O Si Si O O Si O Si Si O Hf O O Hf Hf Hf O O Hf Hf O O O O Hf O O O O Hf Hf Hf Hf Hf O O O O Hf Hf O O O Hf O Hf O O O Hf Hf O O Hf O O Hf O Hf O O O Hf Hf O O O O O O Hf O O O O O O O O O O O Sm Sm O O La La La O O O O O La O La La O O O", "tags": "01101110110101000101001000100111001000011100110111111101000100000100111121112212122111121122111111222112222212221121222222121221111122122212111111111111111111111111", "positions_angstrom": [[2.528, 2.356, 7.566], [2.431, 8.162, 10.89], [9.26, 9.851, 13.188], [9.384, 2.866, 5.293], [3.248, 5.061, 14.18], [10.442, 3.898, 11.441], [8.792, 10.038, 10.504], [5.701, 1.542, 7.951], [5.497, 2.041, 10.741], [1.511, 7.492, 9.767], [9.777, 0.232, 5.562], [1.177, 5.962, 10.274], [1.121, 2.605, 8.34], [1.217, 1.304, 13.933], [4.651, 5.591, 5.023], [5.046, 5.304, 8.177], [5.757, 1.38, 6.338], [9.163, 8.902, 9.391], [10.267, 6.33, 7.378], [7.091, 3.746, 12.255], [6.161, 8.542, 7.68], [0.676, 4.146, 8.183], [5.199, 7.272, 12.504], [8.3, 8.687, 6.011], [2.06, 7.514, 8.164], [2.782, 2.344, 5.947], [4.524, 9.814, 12.264], [6.246, 7.569, 5.237], [6.214, 5.723, 7.145], [7.086, 9.073, 12.32], [0.036, 8.198, 9.793], [10.248, 5.429, 10.891], [2.756, 3.814, 5.259], [6.211, 10.37, 5.864], [7.57, 2.568, 9.756], [10.495, 1.789, 7.498], [9.468, 9.701, 8.017], [2.093, 6.323, 5.854], [4.251, 1.66, 5.725], [5.661, 8.81, 10.2], [1.305, 2.216, 9.895], [7.921, 7.817, 9.362], [6.706, 8.83, 6.183], [8.045, 3.649, 5.879], [5.566, 8.672, 11.789], [4.56, 2.992, 13.403], [3.29, 5.213, 5.842], [4.639, 9.316, 14.837], [0.809, 1.566, 12.382], [5.291, 6.533, 9.229], [3.077, 3.585, 13.464], [5.416, 3.957, 8.96], [7.501, 1.154, 12.194], [9.677, 6.36, 12.035], [1.117, 7.121, 6.892], [7.025, 2.48, 11.315], [1.428, 1.684, 5.298], [7.371, 4.934, 5.051], [9.78, 4.975, 8.144], [1.125, 2.82, 11.385], [6.162, 5.963, 5.54], [6.855, 2.518, 5.902], [9.676, 9.382, 6.446], [8.59, 4.231, 7.319], [10.389, 1.69, 5.866], [6.292, 7.836, 9.097], [3.717, 4.89, 7.372], [0.492, 8.458, 6.201], [8.26, 10.214, 12.005], [9.234, 5.279, 9.619], [5.987, 2.487, 9.219], [5.629, 8.306, 15.67], [3.775, 9.39, 23.86], [6.066, 2.11, 16.683], [10.673, 0.577, 20.141], [7.847, 5.751, 14.868], [2.026, 2.989, 23.429], [2.027, 8.238, 23.427], [5.542, 6.382, 19.64], [7.278, 6.949, 23.796], [4.465, 1.537, 15.759], [3.775, 5.574, 22.329], [5.526, 8.237, 23.428], [1.963, 1.433, 17.496], [6.988, 0.533, 20.195], [2.166, 10.521, 14.148], [3.779, 5.59, 20.191], [0.28, 0.324, 22.328], [7.151, 8.46, 15.187], [8.717, 0.817, 17.972], [0.274, 4.139, 23.853], [5.525, 9.704, 22.04], [2.026, 1.291, 19.448], [5.201, 2.027, 19.821], [5.957, 9.569, 19.051], [0.343, 7.317, 16.577], [3.032, 5.926, 16.04], [10.248, 9.144, 17.406], [0.277, 6.95, 23.796], [3.778, 1.699, 23.802], [2.027, 4.453, 22.038], [7.614, 5.178, 16.721], [2.135, 8.04, 19.813], [9.029, 9.708, 22.036], [2.029, 1.727, 21.848], [9.03, 6.979, 21.842], [9.026, 2.987, 23.422], [0.277, 9.391, 23.853], [9.461, 9.824, 19.056], [7.274, 4.138, 23.849], [5.523, 1.725, 21.842], [7.278, 1.698, 23.793], [9.177, 6.736, 19.68], [2.154, 4.628, 19.27], [5.526, 6.976, 21.844], [10.592, 8.231, 19.945], [5.525, 2.988, 23.423], [9.026, 4.456, 22.034], [9.032, 1.728, 21.84], [0.276, 5.573, 22.327], [2.029, 6.975, 21.844], [7.277, 0.322, 22.327], [7.425, 5.729, 20.233], [3.776, 4.14, 23.855], [4.619, 8.176, 19.626], [7.275, 5.573, 22.327], [3.776, 0.322, 22.333], [0.228, 5.515, 20.186], [2.852, 4.458, 17.422], [10.087, 8.028, 14.985], [8.894, 3.722, 17.27], [3.402, 2.956, 19.668], [2.029, 9.702, 22.036], [9.028, 8.24, 23.424], [7.813, 8.549, 19.294], [3.776, 6.948, 23.799], [0.277, 1.698, 23.799], [5.524, 4.454, 22.033], [6.495, 3.052, 18.716], [7.277, 9.389, 23.853], [3.874, 0.471, 20.278], [0.799, 3.111, 19.088], [6.19, 6.061, 17.88], [2.286, 7.81, 15.925], [1.952, 6.713, 18.403], [8.576, 7.469, 13.53], [5.339, 0.854, 13.761], [7.059, 1.115, 15.33], [6.182, 3.957, 15.942], [8.824, 2.669, 19.41], [2.843, 8.425, 13.079], [0.651, 3.203, 16.524], [1.003, 5.502, 15.904], [2.052, 2.697, 14.389], [10.526, 1.393, 15.019], [5.255, 0.802, 18.179], [2.23, 9.691, 18.858], [3.153, 10.196, 16.549], [5.55, 8.91, 17.204], [8.936, 10.236, 15.596], [5.877, 5.039, 13.684], [4.904, 6.819, 15.558], [9.235, 6.44, 17.697], [2.452, 3.579, 11.97]]}, "notes_on_the_results": {"known_limit": "Where our DFT code holds a lanthanide's 4f shell in the core, it uses pslibrary's PAW files with an added f projector. That projector was set by agreement with VASP, so a repeat in VASP isn't wholly independent. "}, "run_times": ["melt and quench of 2 cells with the learned potential PET-MAD, 64 runs (164 atoms): 2,258 to 6,462 s each on 4 vCPUs (AMD EPYC, Intel Xeon).", "r²SCAN relaxation in our DFT code, 128 runs (164 atoms): 135 to 974 s each on 16 vCPUs (AMD EPYC, Intel Xeon).", "HSE06 single point in our DFT code, 4 runs (164 atoms): 419 to 680 s each on 16 vCPUs (AMD EPYC, Intel Xeon)."]}